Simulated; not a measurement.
{"formula": "Rh2FeSi", "space_group": "Cmcm", "property": "electric field gradients and quadrupole couplings", "method": {"name": "r²SCAN", "program": "dft", "known_error": "In our tests on 74 crystals, none a known magnet or with a U, 83 quadrupole couplings lay typically 10% from the measured ones, but small ones can be far off, and in four salts with nearly degenerate d orbitals Fe's Mössbauer splittings were mostly 1.6 to 3 times too large."}, "notes": ["The gradients are for atoms at rest. Vzz is the tensor's principal value of largest size.", "The gradients are those of the magnetic state, whose order, uneven filling of the orbitals or slight distortion can give a site a gradient or an asymmetry that the structure's symmetry forbids. Where it makes a site's atoms differ, the largest is given.", "The remaining notes are on the crystal's structure and ground state.", "r²SCAN puts the magnetic metals Cr, Fe and Co too low in energy beside many of their compounds, so one that has been made can seem unstable, most of all where that element is among its competing phases.", "r²SCAN can give a metal moments that are too large, or that the real one lacks, and can choose the wrong order."], "caution": "Some of these results are doubtful; see the notes after them.", "values": {"sites": {"Rh": {"Vzz_1e21_V_per_m2": -1.81, "asymmetry": 0.97}, "Fe": {"Vzz_1e21_V_per_m2": 4.01, "asymmetry": 0.55, "Vzz_axis": "along b (towards a neighbouring Si)"}, "Si": {"Vzz_1e21_V_per_m2": -3.99, "asymmetry": 0.84}}}, "structure": {"cell": {"a": 2.852, "b": 10.611, "c": 6.994}, "sites": [["Rh", "8f", 0, 0.13, 0.0372], ["Fe", "4c", 0, 0.474, 0.25], ["Si", "4c", 0, 0.7494, 0.25]], "relaxed_in": "r²SCAN", "starting_structure": "a calculated one from the Alexandria database"}, "ground_state": {"method": "r²SCAN", "program": "dft", "energy_above_hull_meV_per_atom": 76, "magnetic_order": "ferromagnetic", "kind_of_order_is_decided_in_this_method": false}, "notes_on_the_results": {"notes": ["By Löwdin's projections, Fe's d orbitals hold 6.43 electrons, and dxy + dx²−y² − (dxz + dyz)/2 − dz² is +0.11, with z along the axis of Vzz. These counts move charge from anions to cations, so they compare only between sites with like neighbours, and to about 0.03 electron. A positive imbalance makes Vzz more positive, but uneven p orbitals, which aren't counted, often outweigh it.", "At Rh and Si, a coarser mesh of k-points may change the gradient by up to a quarter, or by 0.04 × 10²¹ V/m² where it is small.", "Where the asymmetry is near 1, Vzz's sign and axis say little.", "The remaining notes are on the crystal's structure and ground state.", "Another structure of this formula, one built by analogy with a form of Rh₂FeSn, in space group I4/mmm, lies 26 meV per atom below the crystal.", "The magnetic order is undecided, since the lowest states are too close to rank with confidence."]}, "run_times": {"this_property": ["r²SCAN single point with electric field gradients, 2 runs (8 atoms, spin-polarised): 86 s (1,800 k-points) and 2.0 min (3,600 k-points) on 16 vCPUs (Intel Xeon).", "r²SCAN single point (8 atoms, 864 k-points, spin-polarised): 29 s on 16 vCPUs (Intel Xeon).", "Together these used 63 vCPU-minutes."]}}